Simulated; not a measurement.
{"formula": "LiAgSnCl4", "space_group": "Imma", "property": "Mössbauer parameters", "of": {"nucleus": "119Sn"}, "method": {"name": "r²SCAN+rVV10", "program": "dft", "known_error": "In our tests its isomer shifts missed 27 measured ones by 0.12 mm/s on average, and its splittings were typically a quarter off, and too large for tin(II)."}, "notes": ["The parameters are for atoms at rest. Velocities are for the γ ray of 23.87 keV. The splitting has the sign of eQVzz, for the excited level's tabulated quadrupole moment Q of −132 mb (Stone, IAEA, INDC(NDS)-0833, 2021).", "The isomer shift is against CaSnO₃ or SnO₂, from the density at the nucleus by a straight line that is fitted to the measured shifts of 27 sites. How well it ranks similar crystals hasn't been tested.", "Spin–orbit coupling is left out, which can move the gradients at and beside Sn. In our tests it moved some heavy elements' by next to nothing, and Bi's in Bi₂Se₃ by over half.", "The remaining notes are on the crystal's structure and ground state.", "r²SCAN+rVV10 puts Cu's and Ag's filled d levels too high, so such a compound's gap is typically 1 to 2 eV too narrow, and can close."], "structure": {"cell": {"a": 7.73, "b": 8.05, "c": 11.094}, "sites": [["Li", "4e", 0, 0.25, 0.6401], ["Ag", "4c", 0.25, 0.25, 0.25], ["Sn", "4a", 0, 0, 0], ["Cl", "8h", 0, 0.0076, 0.254], ["Cl", "8i", 0.2404, 0.25, 0.5034]], "relaxed_in": "r²SCAN+rVV10", "starting_structure": "a calculated one from the Alexandria database"}, "values": {"sites": {"Sn": {"isomer_shift_mm_per_s": 4.41, "quadrupole_splitting_mm_per_s": 0.22, "Vzz_1e21_V_per_m2": -2.59, "asymmetry": 0.17, "Vzz_axis": "towards a neighbouring Cl"}}}, "ground_state": {"method": "r²SCAN+rVV10", "program": "dft", "energy_above_hull_meV_per_atom": 63, "magnetic_order": "none"}, "notes_on_the_results": {"notes": ["By Löwdin's projections, Sn's valence shell holds 1.96 s and 1.31 p electrons, of which the p orbital along the axis of Vzz holds 0.45 electrons, and the two across it 0.43 each on average. These counts move charge from anions to cations, so they compare only between sites with like neighbours, and to about 0.03 electron. In our tests an imbalance of under 0.2 electron followed the gradient poorly. In a few test crystals an s electron was worth about +3.6 mm/s of shift, and a p electron −0.4."]}, "run_times": {"this_property": ["r²SCAN+rVV10 single point with electric field gradients (14 atoms, 5×5×5 k-mesh): 37 s on 4 vCPUs (Intel Xeon).", "r²SCAN+rVV10 single point (14 atoms, 5×5×5 k-mesh): 46 s on 4 vCPUs (Intel Xeon).", "Together these used 5.5 vCPU-minutes."]}}